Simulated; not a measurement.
{"formula": "Hf2Co5ZnB2", "space_group": "P4/mbm", "property": "altermagnetism and spin splitting", "method": {"name": "r²SCAN", "program": "The DFT code and BoltzTraP2 26.3.1", "known_error": "Its classing of a given order agreed with a second analysis for all 137 antiferromagnets in our tests, and r²SCAN overstated the largest splitting by 40% in the one metal that we set against photoemission (Yang et al., arXiv:2405.12575)."}, "caution": "The crystal's structure or ground state is in some doubt; see the notes after the results.", "values": {"is_altermagnet": true, "largest_spin_moment_within_a_sphere_μB": 0.58, "wave_type": "d", "mean_splitting_in_the_top_1_eV_of_filled_states_eV": 0.043, "mean_splitting_in_the_bottom_1_eV_of_empty_states_eV": 0.031, "largest_splitting_in_those_filled_states_eV": 0.298, "largest_spin_polarisation_of_a_current_percent": 11, "is_clearly_below_other_sorts_of_order": false, "best_other_order_less_best_altermagnet_meV_per_magnetic_atom": 0.2}, "structure": {"cell": {"a": 8.634, "c": 3.023}, "sites": [["Hf", "4g", 0.1772, 0.6772, 0], ["Co", "2c", 0, 0.5, 0.5], ["Co", "8j", 0.0684, 0.224, 0.5], ["Zn", "2a", 0, 0, 0], ["B", "4g", 0.3812, 0.8812, 0]], "relaxed_in": "r²SCAN", "starting_structure": "a calculated one from the Alexandria database"}, "ground_state": {"method": "r²SCAN", "program": "dft", "energy_above_hull_meV_per_atom": 0, "magnetic_order": "antiferromagnetic"}, "notes_on_the_results": {"notes": ["In the calculated order, spins are opposed in all of the Co2–Co2 pairs at 2.54 Å and in all at 2.86 Å. An element's sites are numbered as they come in the structure. The real crystal's pattern can be another.", "It is an altermagnet, of d-wave type. No translation or inversion takes one spin's atoms to the other's, but a fourfold rotation does. So the two spins' bands are split, with a sign that changes across two surfaces through Γ. Of the orders that were searched, the best that isn't an altermagnet lies within 4 meV per magnetic atom of it, which is too close to rank. That compares the best order of each sort on the structure and k-points of the search's rougher runs, and so leaves out what each gains by relaxing. An order that alternates from cell to cell is no altermagnet. For each of the 5 distinct ways to double the cell, the one that is most like this order was also run, with no atom moved from this order's own relaxed structure. The lowest of those, which alternates across the (100) planes, lies within 4 meV per magnetic atom of it, which is too close to rank. The energy that is given for the best other order counts the lowest of the doubled cells too.", "The splittings leave out spin–orbit coupling, and are between each band and the same band of the other spin at its k-point. A mean splitting is over a mesh of 1,009 k-points that is skewed to keep off the planes where symmetry allows no splitting. The largest splitting found in the top 1 eV of the filled states is 0.30 eV, between −0.01 and +0.29 eV from the Fermi level, at a point near k = (0.45, 0.03, 0.46). Bands are paired in order of energy, which understates a splitting where they cross. By BoltzTraP2, at 300 K and with one relaxation time for both spins, a current is polarised by up to 11%, one way along [0 1 0] and the other way along [1 0 0]. Here k is in the reciprocal axes of the conventional cell.", "The remaining notes are on the crystal's structure and ground state.", "DFT often gives a metal weak moments that the real one lacks, so this one's may not be real."]}, "run_times": {"this_property": ["r²SCAN single point with band energies, 2 runs (20 atoms, 400 k-points, bands at 252 k-points, spin-polarised): 94 s to 2.6 min each on 16 vCPUs (Intel Xeon).", "BoltzTraP2, band interpolation and Boltzmann transport for one spin (20 atoms, 12 bands, 175 irreducible k-points): 3 s on 16 vCPUs (AMD EPYC).", "r²SCAN single point, 7 runs (spin-polarised): from 40 s to 20 min (both of those: 40 atoms, 96 k-points) on 16 vCPUs, summing to 38 min.", "Together these used 11 vCPU-hours."]}}